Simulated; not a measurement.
{"formula": "BaCa2S3", "space_group": "P-3m1", "property": "Seebeck coefficient against doping and temperature", "of": {"carriers": "holes"}, "method": {"name": "Boltzmann equation at a constant relaxation time, on HSE06's bands with spin–orbit coupling, as our own script fitted them to its levels and r²SCAN's", "program": "The DFT code and BoltzTraP2 26.3.1", "known_error": "In our only tests with gaps over 1 eV in r²SCAN, on three oxides and TiCoSb, whose gaps reach 2.2 eV, it fell short of all 14 measured coefficients, typically by a third. Our checks add no k-points between the lines that a note describes, so a value can occasionally be off by several times what they show, above all where many bands cross near an edge, as in a supercell."}, "notes": ["Each mass is that of one parabolic band with as many holes and the same conductivity or Seebeck coefficient.", "The values without an axis are for grains of all orientations side by side.", "While one sign of carrier conducts, the coefficient depends on how the relaxation time changes with energy, and not on its length. The second set of values has scattering in proportion to the density of states, which in doped crystals missed measurements by more, nearly always falling short, and sometimes had the wrong sign.", "Doping only moves the Fermi level in the static crystal's bands, which is crude at 10²¹ per cm³. Phonon drag and polarons are left out, and whether the crystal can be so doped or so heated isn't calculated.", "The remaining notes are on the crystal's structure and ground state.", "The gap in r²SCAN+rVV10 is typically 20 to 30% too narrow, by our tests."], "caution": "Some of these results are doubtful; see the notes after them.", "structure": {"cell": {"a": 4.168, "c": 10.311}, "sites": [["Ba", "1a", 0, 0, 0], ["Ca", "2d", "1/3", "2/3", 0.3456], ["S", "1b", 0, 0, 0.5], ["S", "2d", "1/3", "2/3", 0.8081]], "relaxed_in": "r²SCAN+rVV10", "starting_structure": "a calculated one from the Open Quantum Materials Database"}, "values": {"net_doping_per_cm3": [1e+18, 1e+19, 1e+20, 1e+21], "seebeck_coefficient_microvolt_per_K": {"300 K": [478, 288, 142, 59], "600 K": [622, 425, 244, 107], "900 K": [701, 503, 312, 148]}, "seebeck_coefficient_with_scattering_by_density_of_states_microvolt_per_K": {"300 K": [384, 196, 61, 17], "600 K": [508, 313, 139, 38], "900 K": [587, 390, 202, 63]}, "seebeck_coefficient_by_axis_microvolt_per_K": {"a": {"300 K": [492, 301, 148, 62], "600 K": [631, 435, 251, 113], "900 K": [709, 511, 319, 153]}, "c": {"300 K": [459, 269, 131, 53], "600 K": [604, 408, 230, 94], "900 K": [685, 488, 297, 138]}}, "conductivity_over_relaxation_time_1e18_per_ohm_m_s": {"300 K": [0.035, 0.34, 3.0, 24], "600 K": [0.028, 0.28, 2.7, 22], "900 K": [0.024, 0.24, 2.3, 20]}, "conductivity_over_relaxation_time_by_axis_1e18_per_ohm_m_s": {"a": {"300 K": [0.03, 0.3, 2.9, 24], "600 K": [0.027, 0.27, 2.6, 23], "900 K": [0.024, 0.24, 2.4, 21]}, "c": {"300 K": [0.044, 0.42, 3.2, 23], "600 K": [0.031, 0.3, 2.8, 21], "900 K": [0.024, 0.24, 2.3, 18]}}, "fermi_level_below_the_valence_band_top_eV": {"300 K": [-0.07, -0.01, 0.08, 0.24], "600 K": [-0.22, -0.1, 0.03, 0.22], "900 K": [-0.41, -0.23, -0.04, 0.19]}, "conductivity_mass_in_electron_masses": {"300 K": [0.81, 0.83, 0.94, 1.2], "600 K": [0.99, 1.0, 1.0, 1.3], "900 K": [1.2, 1.2, 1.2, 1.4]}, "seebeck_mass_in_electron_masses": {"300 K": [0.89, 0.93, 1.2, 2.0], "600 K": [1.4, 1.4, 1.5, 2.0], "900 K": [1.7, 1.7, 1.7, 2.0]}, "highest_power_factor_over_relaxation_time_1e10_W_per_m_K2_s": {"300 K": 8.6, "600 K": 26, "900 K": 44}, "doping_at_that_power_factor_per_cm3": {"300 K": 8e+20, "600 K": 8e+20, "900 K": 1e+21}, "seebeck_coefficient_at_that_power_factor_microvolt_per_K": {"300 K": 67, "600 K": 119, "900 K": 148}, "with_a_coefficient_of_at_least_100_microvolt_per_K": {"highest_power_factor_over_relaxation_time_1e10_W_per_m_K2_s": {"300 K": 7.3}, "doping_at_that_power_factor_per_cm3": {"300 K": 3e+20}, "seebeck_coefficient_at_that_power_factor_microvolt_per_K": {"300 K": 101}}, "gap_of_these_bands_eV": 2.98}, "ground_state": {"method": "r²SCAN+rVV10", "program": "dft", "energy_above_hull_meV_per_atom": 46, "magnetic_order": "none"}, "notes_on_the_results": {"notes": ["The bands are r²SCAN's, corrected by a fit to HSE06's own levels at 58 k-points. Near the edges the fit misses a point that is left out of it by about 1 meV, on average.", "The bands have a gap of 2.98 eV, against a gap of 2.41 eV in r²SCAN with spin–orbit coupling.", "Within 0.3 eV of their top, the valence bands have maxima at Γ (one valley), at Γ (one valley, 0.07 eV lower) and at Γ (one valley, 0.17 eV lower).", "The sums count the calculated bands' states within 1.2 eV of the band edges, with BoltzTraP2's limit on the Fermi function's argument (fd._FD_XMAX) set to 60. For the second set, our script finds the mean squared velocity at each energy in bins of 0.005 meV, on up to eight randomly shifted k-meshes.", "BoltzTraP2 interpolated the bands from 543 k-points that symmetry leaves distinct, and misses further points near the edges by about 1 meV. The crystal's lattice planes lie up to 10.3 Å apart, so each k-point near a band edge was put on a line of 12 across the zone, at right angles to those planes. As a check, the sums were repeated with lines of half as many, and with a Fourier series that is smoother from one line to the next, each time with other random shifts. That changes the given tables of Seebeck coefficients and conductivities by 4% or less, with a coefficient's size taken as at least 86 μV/K and at most 500.", "The highest power factor is sought among the dopings of 10¹⁷ to 10²¹ per cm³ that give the coefficient the carriers' own sign, and leave the Fermi level within 0.5 eV of the gap. At 900 K it is still rising at one of those limits. At 300 K its coefficient is under 100 μV/K in size, so the carriers' own conduction of heat would leave a poor thermoelectric."]}, "run_times": {"this_property": ["r²SCAN single point, 2 runs (6 atoms): 5 s (72 k-points) and 6 s (243 k-points) on 4 vCPUs (AMD EPYC).", "r²SCAN single point with band energies, 2 runs (6 atoms, 72 k-points): 6 s (bands at 11 k-points) and 8 s (bands at 58 k-points) on 4 vCPUs (AMD EPYC).", "r²SCAN+SOC single point with band energies, 3 runs (6 atoms, 72 k-points): from 10 s (bands at 31 k-points) to 18 s (bands at 118 k-points) on 16 vCPUs (Intel Xeon), summing to 43 s.", "r²SCAN+SOC single point with band energies (6 atoms, 72 k-points, bands at 10 k-points): 15 s on 4 vCPUs (Intel Xeon).", "Gaussian-process model of a hybrid's correction to the bands, 3 runs: 1 to 2 s each on 4 vCPUs (Intel Xeon), summing to 4 s.", "HSE06+SOC single point with band energies, 2 runs (6 atoms, 50 k-points, light settings): 72 s (bands at 28 k-points) and 1.8 min (bands at 20 k-points) on 16 vCPUs (Intel Xeon).", "r²SCAN+SOC single point with band energies, 2 runs (6 atoms, 72 k-points, bands at 169 k-points): 46 to 49 s each on 16 vCPUs (Intel Xeon).", "BoltzTraP2, band interpolation and Boltzmann transport, 3 runs (6 atoms, 8 bands): from 13 s (543 irreducible k-points) to 16 s (420 irreducible k-points) on 4 vCPUs (AMD EPYC), summing to 45 s.", "BoltzTraP2, band interpolation and search for valleys (6 atoms, 8 bands, 211 irreducible k-points): 2 s on 4 vCPUs (AMD EPYC).", "Together these used 91 vCPU-minutes."]}}